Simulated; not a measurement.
{"formula": "KTcH2Br8", "space_group": "P-1", "property": "magnetic ground state among collinear orders", "method": {"name": "r²SCAN+rVV10", "program": "dft", "known_error": "On insulators without a U in our tests, it told rightly whether a magnet has a net moment or is an antiferromagnet in 124 of 135, missed measured ordered moments by 0.4 μB on average, and gave an order to 9 of 22 that really have none. Its competing phases and elements may have used any of our builds. Put on one zero, their energies agreed within 0.13 meV per atom in nine of ten, but about one magnetic run in fifty ended in another state."}, "notes": ["The moments are spins alone, and a site's is that within a sphere whose radius is about 0.4 of its atom's shortest bond. That holds only a third to three quarters of a 4d or 5d ion's spin.", "A label such as Br2 counts that element's sites, in the structure's order.", "Without a U, the gap in r²SCAN+rVV10 of a compound with moments on an open d shell can be several times too narrow."], "caution": "Some of these results are doubtful; see the notes after them.", "values": {"magnetic_order": "antiferromagnetic", "kind_of_order_is_decided_in_this_method": true, "net_moment_μB_per_formula_unit": 0.0, "site_moments_μB": {"Tc": [2.03, -2.03], "Br2": [0.05, -0.05], "Br3": [0.27, -0.27]}, "list_of_orders": [{"order": "the ground state's order (spins opposed in none of the Tc–Tc pairs at 6.32 Å, all at 7.59 Å and none at 7.93 Å)", "energy_meV_per_magnetic_atom": -2.1}, {"order": "spins opposed in none of the Tc–Tc pairs at 6.32 Å, all at 7.59 Å and all at 7.93 Å", "energy_meV_per_magnetic_atom": -2.0}, {"order": "spins opposed in none of the Tc–Tc pairs at 6.32 Å, none at 7.59 Å and all at 7.93 Å", "energy_meV_per_magnetic_atom": -0.5}, {"order": "parallel spins (a net 2.0 μB per formula unit)", "energy_meV_per_magnetic_atom": 0}, {"order": "spins opposed in all of the Tc–Tc pairs at 6.32 Å, all at 7.59 Å and all at 7.93 Å", "energy_meV_per_magnetic_atom": 69}]}, "structure": {"cell": {"a": 6.318, "b": 7.588, "c": 7.934, "alpha": 70.36, "beta": 85.97, "gamma": 86.06}, "sites": [["K", "1a", 0, 0, 0], ["Tc", "1g", 0, 0.5, 0.5], ["H", "2i", 0.3158, 0.306, 0.1574], ["Br", "2i", 0.1306, 0.5578, 0.1786], ["Br", "2i", 0.1517, 0.1721, 0.5789], ["Br", "2i", 0.3398, 0.6097, 0.563], ["Br", "2i", 0.422, 0.1348, 0.1409]], "relaxed_in": "r²SCAN+rVV10", "starting_structure": "a calculated one from the Alexandria database"}, "ground_state": {"method": "r²SCAN+rVV10", "program": "dft", "energy_above_hull_meV_per_atom": 68}, "notes_on_the_results": {"notes": ["By their coarse meshes of k-points, the list's energies can be several meV off.", "Spins are parallel out to 6.32 Å, and opposed in all of the Tc–Tc pairs at 7.59 Å and in none at 7.93 Å. The spins form alternating (010) layers, 7.1 Å apart.", "This is the lowest state found from 32 collinear starts. The list's distances and energies, per Tc, are from rougher runs with fewer k-points, on one structure close to the final one. With the full k-points, and relaxed only where that promised a gain, this state lies 2.1 meV per Tc below parallel spins. Relaxing this order promised next to no gain, so its structure is the one to which the parallel start relaxed. In the list, each spin on Br was started as it lies to its nearest metal spin in this state, unless it has other directions. The list leaves out further states, from +69 up."]}}